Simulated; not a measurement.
{"formula": "Zr6FeRu5", "space_group": "Immm", "property": "altermagnetism and spin splitting", "method": {"name": "r²SCAN", "program": "dft", "known_error": "Its classing of a given order agreed with a second analysis for all 137 antiferromagnets in our tests, so it is as sure as the calculated order and structure."}, "notes": ["In the calculated order, spins are opposed in all of the Fe–Fe pairs at 4.59 Å and in none at 6.50 Å. The real crystal's pattern can be another.", "The remaining notes are on the crystal's structure and ground state.", "r²SCAN puts the magnetic metals Cr, Fe and Co too low in energy beside many of their compounds, so one that has been made can seem unstable, most of all where that element is among its competing phases.", "r²SCAN can give a metal moments that are too large, or that the real one lacks, and can choose the wrong order."], "values": {"is_altermagnet": false, "largest_spin_moment_within_a_sphere_μB": 1.51}, "structure": {"cell": {"a": 4.593, "b": 6.504, "c": 13.781}, "sites": [["Zr", "4g", 0, 0.2476, 0], ["Zr", "8l", 0, 0.2514, 0.3345], ["Fe", "2b", 0, 0.5, 0.5], ["Ru", "2c", 0.5, 0.5, 0], ["Ru", "4i", 0, 0, 0.1668], ["Ru", "4j", 0.5, 0, 0.3332]], "relaxed_in": "r²SCAN", "starting_structure": "a calculated one from the Alexandria database"}, "ground_state": {"method": "r²SCAN", "program": "dft", "energy_above_hull_meV_per_atom": 25, "magnetic_order": "antiferromagnetic"}, "notes_on_the_results": {"notes": ["It isn't an altermagnet, since a translation takes one spin's atoms to the other's, which makes the two spins' bands the same at every k-point. None of the orders that were searched is one."]}}